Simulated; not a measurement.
{"molecule": "SiH2(AsH3)", "what": "The cross section and rate for the ionisation of (arsine)dihydridosilicon by electrons, with its polarisability, in the gas", "formula": "H5AsSi", "ligands": {"AsH3": "arsine"}, "about": "Each species is calculated as one molecule in vacuum, in its lowest form found. Molecules are chosen to fill series, and some have never been made.", "series": ["The ions of MH2(AsH3), in the gas", "The ions of SiH2L (L neutral), in the gas"], "method": {"structure": "The lowest form found of the neutral, a singlet, from starts that the learned potential OrbMol-v2 proposed. It was relaxed in ωB97X-D3(BJ), in PySCF.", "cross_section": "The binary-encounter-Bethe (BEB) model of Kim and Rudd (Phys. Rev. A 50, 3954), a formula with no fitted constant, on the binding and kinetic energies of Hartree–Fock orbitals from PySCF 2.15.1. Those are in def2-TZVP. The level with the largest share (96%) of the orbital that ωB97X-D3(BJ)'s ion lacks is moved to ωB97M-V's vertical ionisation energy, as is any that lies above that, and the others keep Hartree–Fock's energies, which are often too deep. The rates depend strongly on those levels, so they're rougher than the peak. It's the total over all the ions that a collision gives, but leaves out excitation followed by autoionisation. Orbitals of like energies are listed together. Atoms beyond Ne have that basis uncontracted, and SBKJC core potentials, after Huo and Kim (Chem. Phys. Lett. 319, 576). Ionisation from those cores is left out.", "on_G₀W₀'s_levels": "The same sum, on ωB97X-D3(BJ)'s orbitals in that basis, with their binding energies from PySCF's G₀W₀ (density-fitted, by analytic continuation), and with no level moved. Each estimates a band of the photoelectron spectrum, without spin–orbit coupling, though beyond about 20 eV a real band often breaks up into satellites. Levels that DFT puts deeper than 40 eV only keep DFT's energies, and are marked so. A level's make-up is Löwdin's, in the free atoms' orbitals.", "dipole_and_polarisability": "ωB97M-V without its VV10 term, in PySCF, with all electrons in x2c-TZVPPall and diffuse functions. The polarisability is the electronic part alone, from the dipole in small static fields."}, "checks_against_measurements": ["On 13 measured peak cross sections of main-group molecules (etchants, CO2 and halides of Si, Ga, Ge and Sn), BEB on Hartree–Fock's levels is off by a mean of 1.54 Å² (20.6%), and it misses the limits that were set beforehand (20% in values, 50% in their differences, and 85% of those with the right sign). Its mean signed error is -9.8%, and its largest is 3.71 Å². Its differences between related molecules are 38% off, and 10 of the 11 that are clearly not zero have the right sign. On those 13, BEB on G₀W₀'s levels is off by 22.7%, and misses the limits too. On 7 more (alcohols, oxides of nitrogen and C2H2), which are too few to judge, the two are off by 12.5% and 20.6%, or 16.1% and 19.5% with a rough value for SiMe4.", "The rates, and the cross sections away from the peak, aren't checked.", "On 240 measured photoelectron bands up to 20 eV, of 50 small closed-shell molecules with no metal (matched in order), G₀W₀ is off by a mean of 0.24 eV (1.6%) and at most 1.0 eV, which passes the limit of 3% that was set beforehand. On 58 measured first bands of closed shells, many with heavy atoms, G₀W₀ is off by a mean of 0.15 eV (1.3%) and at most 0.5 eV, which passes the limit of 3% that was set beforehand. Radicals' aren't checked.", "On 16 measured polarisabilities (of hydrides, halides, three metallocenes and OsO4), ωB97M-V is off by a mean of 0.31 Å³ (3.6%), which passes the limit of 6% that was set beforehand, as do its trends. It had no case like this one, so this counts as unchecked."], "vertical_ionisation_energy_eV": {"ωB97M-V": 8.09, "PBE0-D3(BJ)": 7.96, "r²SCAN-D4": 7.91, "B2GP-PLYP-D3(BJ)": 7.97, "CCSD(T)": 8.08}, "Hartree–Fock_orbitals_[binding_eV,kinetic_eV,electrons]": [[8.1, 10.8, 2, "moved to the ionisation energy"], [11.7, 14.6, 4], [15.0, 14.8, 4], [18.2, 9.2, 2], [24.5, 9.4, 2]], "BEB_cross_section_Å²": {"10 eV": 0.738, "12 eV": 1.5, "15 eV": 3.05, "20 eV": 5.56, "30 eV": 8.5, "50 eV": 10.0, "70 eV": 9.85, "100 eV": 8.96, "200 eV": 6.46, "500 eV": 3.52, "1000 eV": 2.07}, "its_peak": {"eV": 54, "Å²": 10.1}, "BEB_rate_coefficient_for_Maxwellian_electrons_m³_per_s": {"kT = 2 eV": {"value": 8.2e-16, "with_the_methods'_highest_and_lowest_ionisation_energies": [8.2e-16, 9.2e-16]}, "kT = 3 eV": {"value": 4.7e-15, "with_the_methods'_highest_and_lowest_ionisation_energies": [4.7e-15, 5e-15]}, "kT = 5 eV": {"value": 2.3e-14, "with_the_methods'_highest_and_lowest_ionisation_energies": [2.3e-14, 2.4e-14]}, "kT = 10 eV": {"value": 9.2e-14, "with_the_methods'_highest_and_lowest_ionisation_energies": [9.2e-14, 9.5e-14]}}, "on_G₀W₀'s_levels": {"G₀W₀_levels_[binding_eV,kinetic_eV,electrons,make-up]": [[8.2, 11.3, 2, "61% Si 3p, 24% Si 3s"], [11.2, 14.5, 2, "62% H 1s, 35% Si 3p"], [11.3, 14.8, 2, "42% As 4p, 27% H 1s"], [14.4, 14.8, 4, "50% H 1s, 46% As 4p"], [16.5, 9.2, 2, "44% Si 3s, 34% H 1s"], [22.1, 9.5, 2, "60% As 4s, 32% H 1s"]], "BEB_cross_section_Å²": {"10 eV": 0.688, "12 eV": 1.57, "15 eV": 3.27, "20 eV": 6.03, "30 eV": 9.18, "50 eV": 10.7, "70 eV": 10.5, "100 eV": 9.5, "200 eV": 6.81, "500 eV": 3.7, "1000 eV": 2.17}, "its_peak": {"eV": 53, "Å²": 10.8}, "BEB_rate_coefficient_for_Maxwellian_electrons_m³_per_s": {"kT = 2 eV": 8.2e-16, "kT = 3 eV": 4.8e-15, "kT = 5 eV": 2.4e-14, "kT = 10 eV": 9.9e-14}, "agreement": "Its first level, at 8.16 eV, is 1% above ωB97M-V's vertical ionisation energy. Its peak is 7% above that on Hartree–Fock's levels, and its rate at kT = 3 eV is 4% above theirs."}, "in_ωB97M-V": {"dipole_moment_D": 3.44, "mean_polarisability_Å³": 11.1}, "atoms_in_ωB97X-D3(BJ)_Å": "Si 0.000 0.000 0.000; H 0.240 -0.487 1.422; H 0.217 1.466 0.347; As 2.399 -0.094 -0.227; H 3.368 0.477 0.775; H 2.971 0.523 -1.471; H 2.997 -1.466 -0.360", "run_times": ["ωB97X-D3(BJ) relaxations of a neutral species, with its vibrations, and its single points in four functionals and with spin–orbit coupling, and its ions at that structure, its Hartree–Fock orbitals and its dipole in small fields, in PySCF (7 atoms): 158 s on 4 vCPUs (AMD EPYC).", "ωB97X-D3(BJ) single points of a neutral and its cation, with the neutral's Hartree–Fock orbitals and G0W0 levels, in PySCF (7 atoms): 29 s on 4 vCPUs (Intel Xeon)."]}